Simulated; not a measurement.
{"formula": "C10H8BiCl3N2", "space_group": "P-1", "property": "spin–orbit splittings at the band edges", "method": {"name": "r²SCAN with spin–orbit coupling", "program": "dft", "known_error": "In our tests on 11 semiconductors with no atom heavier than tellurium, r²SCAN's split-off energies were typically 5% under the measured ones (in Carrier and Wei, arXiv:cond-mat/0403409), while its gaps are usually too narrow, and its spin splittings have had only one test against measurement (Sakano et al., arXiv:1205.3005)."}, "notes": ["The bands, and so the gap, were made self-consistent with spin–orbit coupling, with no atom moved.", "The crystal has an inversion, which with time reversal keeps every level twofold, so no band's spins are split.", "Coordinates of k are in the reciprocal axes of the conventional cell."], "caution": "The crystal's structure or ground state is in some doubt; see the notes after the results.", "structure": {"cell": {"a": 8.138, "b": 8.661, "c": 9.724, "alpha": 65.48, "beta": 87.13, "gamma": 87.79}, "sites": [["N", "2i", 0.1612, 0.1221, 0.2186], ["N", "2i", 0.2503, 0.3104, 0.7627], ["H", "2i", -0.0143, 0.2631, 0.2794], ["H", "2i", 0.0921, 0.4002, 0.8867], ["H", "2i", 0.1817, 0.4714, 0.2822], ["H", "2i", 0.2882, 0.6034, 0.8998], ["H", "2i", 0.3523, -0.0079, 0.1629], ["H", "2i", 0.3644, 0.5703, 0.3584], ["H", "2i", 0.4237, 0.2371, 0.6381], ["H", "2i", 0.434, 0.8151, 0.8355], ["Bi", "2i", 0.0373, 0.0974, 0.7629], ["C", "2i", 0.1151, 0.2536, 0.2508], ["C", "2i", 0.2142, 0.4122, 0.8332], ["C", "2i", 0.2267, 0.3686, 0.2539], ["C", "2i", 0.3205, 0.1007, 0.1881], ["C", "2i", 0.3251, 0.5257, 0.84], ["C", "2i", 0.3937, 0.3477, 0.2229], ["C", "2i", 0.3995, 0.3199, 0.6957], ["C", "2i", 0.4392, 0.2103, 0.1882], ["C", "2i", 0.4822, 0.5353, 0.772], ["C", "2i", 0.4824, 0.5709, 0.3018], ["Cl", "2i", 0.1221, 0.6871, 0.4583], ["Cl", "2i", 0.1769, 0.8241, 0.0242], ["Cl", "2i", 0.235, 0.0039, 0.6001]], "relaxed_in": "r²SCAN+rVV10", "starting_structure": "a measured one from the Crystallography Open Database"}, "values": {"r²SCAN_gap_without_the_coupling_eV": 2.71, "r²SCAN_gap_with_the_coupling_eV": 2.65, "valence_top_at": "near k = (−0.42, 0.42, 0.42)", "conduction_bottom_at": "zone-boundary point k = (0.5, 0.5, 0)", "valence_spin_splitting_meV": 0, "valence_spin_splitting_coefficient_α_eV_Å": 0, "conduction_spin_splitting_meV": 0, "conduction_spin_splitting_coefficient_α_eV_Å": 0}, "ground_state": {"method": "r²SCAN+rVV10", "program": "dft", "energy_above_hull_meV_per_atom": 218, "magnetic_order": "none"}, "notes_on_the_results": {"notes": ["Without the coupling, neither edge is a threefold level that lies clear of the other bands, so no split-off energy is given.", "The remaining notes are on the crystal's structure and ground state.", "Spin–orbit coupling narrows the gap in r²SCAN+rVV10 little, if at all. In our tests on such compounds of Pb, Bi or Po, that gap was typically 20 to 30% narrower than HSE06's, which may itself be too wide."]}, "run_times": {"this_property": ["r²SCAN single point, 2 runs (48 atoms): 9 s (3×3×3 k-mesh) and 19 s (72 k-points) on 16 vCPUs (AMD EPYC).", "r²SCAN single point with band energies, 3 runs (48 atoms, 3×3×3 k-mesh): from 12 s (bands at 15 k-points) to 26 s (bands at 77 k-points) on 16 vCPUs (AMD EPYC), summing to 60 s.", "r²SCAN+SOC single point with band energies (48 atoms, 3×3×3 k-mesh, with a search for the band edges over many further k-points): 33 s on 16 vCPUs (AMD EPYC).", "Together these used 32 vCPU-minutes."]}}